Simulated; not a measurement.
{"formula": "PbSe", "space_group": "Fm-3m", "property": "point defect", "of": {"defect": "Tl on Pb's site"}, "method": {"name": "HSE06 supercell at one k-point, with the atoms held where r²SCAN+rVV10 left them after a search in PBEsol, and corrected for its size", "program": "VASP 6.6.1, with our DFT code for the band gap and the permittivities, and pydefect 0.10.1 for the correction", "known_error": "Only two deep acceptors' levels were checked, which were 0.06 and 0.13 eV deeper than measured."}, "notes": ["Charges from +1 to −1 were calculated, in a supercell of 54 atoms whose images lie 13.0 Å apart. There, at one mean-value k-point, away from Γ, VASP relaxed eight defect structures with PBEsol, and then, with r²SCAN+rVV10, the best at each charge that the defect held. A relaxation stops, often at its first step in the second functional, once it is predicted to gain under 4 meV more in the first or 8 meV in the second, and that gain is counted. One that runs out of steps may have up to 50 meV left. The size correction (after Kumagai and Oba) uses a static permittivity of over 200.", "Spin–orbit coupling is left out, and could move a level in the 6p shell of Tl by half an eV or more, though hardly one in its 6s shell.", "Only the nearest neighbours are listed, so longer bonds may be left out.", "A shallow level's depth isn't the hybrid's own, since the model takes its mass and permittivity from the study in r²SCAN.", "The remaining notes are on the crystal's structure and ground state.", "Without spin–orbit coupling, the gap in r²SCAN+rVV10 of a compound of Pb, Bi or Po can be far wider than the real one, as it is in PbTe and Bi₂Te₃.", "With spin–orbit coupling a gap in r²SCAN+rVV10 is usually too narrow, so it needn't be nearer the real one than the gap without."], "caution": "Some of these results are doubtful; see the notes after them.", "structure": {"cell": {"a": 6.14}, "sites": [["Pb", "4a", 0, 0, 0], ["Se", "4b", 0.5, 0.5, 0.5]], "relaxed_in": "r²SCAN+rVV10", "starting_structure": "a calculated one from the Materials Project"}, "values": {"host_band_gap_eV": 0.72, "stable_charges": [0, -1], "transition_levels": [{"charges": "0/-1", "above_valence_band_eV": 0.0, "below_conduction_band_eV": 0.72, "kind": "shallow acceptor"}]}, "ground_state": {"method": "r²SCAN+rVV10", "program": "our DFT code", "energy_above_hull_meV_per_atom": 0, "magnetic_order": "none"}, "notes_on_the_results": {"notes": ["VASP then ran HSE06 on three of the defect's structures and on the perfect cell, with the atoms held. Those are the states that were stable in r²SCAN or might become so, and the hybrid hasn't tested any other charge. The valence-band top is the perfect cell's highest level, moved by r²SCAN's step from its k-point to the true top, and the gap of 0.7 eV is HSE06's by our DFT code. Spin–orbit coupling is left out, and may narrow that gap by up to about 1 eV.", "As the Fermi level rises through the gap, the defect's charge goes from 0 to −1. (0/−1) is shallow: no deeper state of its hole was found, and a hydrogen-like model with a calculated band mass of 0.15 free-electron masses binds it by under 0.01 eV. No positive state was found to be stable in the gap (though the crossing (+1/−1) lies only 0.03 eV inside the valence band).", "Counting from the valence-band top, the study from r²SCAN+rVV10's energies, in the same gap, has (0/−1) shallow, under 0.01 eV from the valence-band top by a hydrogen-like model.", "At a charge of −1, it has 6 Se at 3.18 Å, where Pb had 6 Se at 3.07 Å.", "The remaining notes are on the crystal's structure and ground state.", "The crystal's relaxation began in space group Pnma with 8 atoms in the primitive cell, and ended within 0.03 Å of the higher symmetry of space group Fm-3m.", "An estimate puts this formula's other structure higher. It rests on a stored DFT result in our DFT code's r²SCAN+rVV10."]}, "run_times": {"this_property": ["Our DFT code, r²SCAN single point, 2 runs (2 atoms): 3 s (6×6×6 k-mesh) and 4 s (9×9×9 k-mesh) on 4 vCPUs (AMD EPYC).", "Our DFT code, r²SCAN single point with band energies, 3 runs (2 atoms, 7×7×7 k-mesh): from 3 s (bands at 73 k-points) to 4 s (bands at 4 k-points) on 4 vCPUs (AMD EPYC), summing to 10 s.", "Our DFT code, HSE06 single point (2 atoms, 6×6×6 k-mesh): 6 s on 16 vCPUs (AMD EPYC).", "Our DFT code, r²SCAN DFPT Γ-point phonons, permittivity and Born charges with their ground state (2 atoms, 9×9×9 k-mesh, further k-points of its own for the field's response): 20 s on 4 vCPUs (AMD EPYC).", "Our DFT code, r²SCAN DFPT Γ-point phonons with their ground state (2 atoms, 14×14×14 k-mesh): 7 s on 16 vCPUs (AMD EPYC).", "pydefect, finite-size charge corrections, 13 runs: 2 to 3 s each on 4 vCPUs (AMD EPYC), summing to 30 s.", "Its runs, timed or not, include those on the perfect crystal, and the semilocal search for the defect's structures."]}}